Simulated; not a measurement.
{"formula": "GdAg3Cl6", "space_group": "C2", "property": "effective masses", "method": {"name": "r²SCAN+rVV10 without spin–orbit coupling or phonons, as the bare bands' conductivity masses, averaged over each edge's carriers at 300 K", "program": "The DFT code and BoltzTraP2 26.3.1"}, "notes": ["A carrier's mass is the harmonic mean over directions.", "The distance to the next band is the least at one k-point, among the states within 0.1 eV of the edge.", "A density-of-states mass is that of one band with both spins which would hold as many carriers.", "Spin–orbit coupling on its heavy atoms can change the masses markedly.", "The moments are held in their order, which a real crystal may have lost at 300 K. Another order, even of nearly the same energy, can halve or double a heavy mass.", "Values are capped at 50 mₑ. A heavier mass is only rough, and the interpolation's noise can make it far too light.", "Coordinates of k are in the reciprocal axes of the conventional cell.", "The remaining notes are on the crystal's structure and ground state.", "The gap of a halide in r²SCAN+rVV10 is typically 25 to 35% too narrow, by our tests.", "r²SCAN+rVV10 can choose the wrong magnetic order, or give one to a crystal that really has none."], "caution": "Some of these results are doubtful; see the notes after them.", "values": {"electron_mass_mₑ": "over 50", "electron_masses_by_direction_mₑ": {"at 15° from the normal to the bc plane": "over 50", "along b": "over 50", "at 15° from c": "over 50"}, "electron_density_of_states_mass_mₑ": 33, "effective_density_of_conduction_states_at_300_K_per_cm3": 4.7e+21, "conduction_bottom_at": "Γ", "distance_to_the_next_conduction_band_of_its_spin_eV": 0.06, "distance_to_the_conduction_bottom_of_the_other_spin_eV": 0.25, "hole_mass_mₑ": 1.7, "hole_masses_by_direction_mₑ": {"along [10−1]": 0.6, "along [101]": 12, "along b": "over 50"}, "hole_density_of_states_mass_mₑ": 8.4, "effective_density_of_valence_states_at_300_K_per_cm3": 6.1e+20, "valence_top_at": "near k = (0.33, 0, 0.33)", "distance_to_the_next_valence_band_of_its_spin_eV": 0.05, "distance_to_the_valence_top_of_the_other_spin_eV": 0.0}, "structure": {"cell": {"a": 6.753, "b": 11.695, "c": 6.624, "beta": 110.03}, "sites": [["Ag", "2a", 0, 0, 0], ["Ag", "2a", 0, 0.3356, 0], ["Ag", "2b", 0, 0.8364, 0.5], ["Gd", "2a", 0, 0.6649, 0], ["Cl", "4c", 0.243, 0.8288, 0.2497], ["Cl", "4c", 0.2464, 0.5039, 0.2496], ["Cl", "4c", 0.2545, 0.1678, 0.2443]], "relaxed_in": "r²SCAN+rVV10", "starting_structure": "a calculated one, made by putting other elements into a structure from the Materials Project or the Crystallography Open Database and relaxing it with the learned potential PET-OMat"}, "ground_state": {"method": "r²SCAN+rVV10", "program": "dft", "energy_above_hull_meV_per_atom": 42, "magnetic_order": "ferromagnetic", "kind_of_order_is_decided_in_this_method": false}, "notes_on_the_results": {"notes": ["The conduction band comes within 0.02 eV of its bottom at a point near k = (0.33, 0, 0.33) too.", "Electrons, whose edge lies at Γ: 4000 mₑ at 15° from the normal to the bc plane, 5800 along b and 6100 at 15° from c, with a harmonic mean of 5100. Their band comes within 0.02 eV of that edge at a point near k = (0.33, 0, 0.33), where the gap counts as direct. Their density-of-states mass, that of one band with both spins which would hold as many carriers as all their valleys do, is 32.8 mₑ. At the edge's own wavevector, the next band of its spin lies 0.06 eV higher. Among the states within 0.1 eV of the edge, that vertical distance is no smaller. The other spin's edge lies about 0.25 eV higher.", "Holes, whose edge lies at a point near k = (0.33, 0, 0.33): 0.60 mₑ along [10−1], 11.5 along [101] and 58 along b, with a harmonic mean of 1.70. Their density-of-states mass, that of one band with both spins which would hold as many carriers as all their valleys do, is 8.37 mₑ. At the edge's own wavevector, the next band of its spin lies 0.36 eV lower. Among the states within 0.1 eV of the edge, that vertical distance falls to about 0.05 eV. The other spin's edge lies at about the same level.", "HSE06 puts a band edge in another valley, so the masses may differ from these.", "HSE06 puts the conduction bottom in the other spin, so the electrons' masses may differ from these.", "The conduction bottom is probably gadolinium's empty 4f level, as it chiefly was in 161 of the 162 similar crystals with such heavy electrons whose edges we analysed. The electrons' masses then depend strongly on where that level falls, and in one repeat a second code's was nearly three times as heavy.", "The remaining notes are on the crystal's structure and ground state.", "The magnetic order is undecided, since the lowest states are too close to rank with confidence."], "on_the_method": {"known_error": "We have no test on magnets or on bands as narrow as its electrons', whose masses depend strongly on the functional, and whose real carriers often hop as small polarons."}}, "run_times": {"this_property": ["r²SCAN+rVV10 single point with band energies, 6 runs (10 atoms, 192 k-points, spin-polarised): from 35 s (bands at 1 k-point) to 74 s (bands at 320 k-points) on 16 vCPUs, summing to 5.4 min.", "BoltzTraP2, band interpolation and Boltzmann transport (10 atoms, 15 bands, 602 irreducible k-points): 15 s on 4 vCPUs (Intel Xeon).", "Together these used 87 vCPU-minutes."]}}